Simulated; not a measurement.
{"formula": "Li2YBiTe4", "space_group": "P2/m", "property": "effective masses", "method": {"name": "r²SCAN+rVV10 without spin–orbit coupling or phonons, as the bare bands' conductivity masses, averaged over each edge's carriers at 300 K", "program": "The DFT code and BoltzTraP2 26.3.1", "known_error": "Without spin–orbit coupling, masses in compounds of Tl, Pb, Bi, Po or At can be far off, and in our tests on two lead chalcogenides were about four times the measured ones or more."}, "notes": ["A carrier's mass is the harmonic mean over directions.", "The distance to the next band is the least at one k-point, among the states within 0.1 eV of the edge.", "Spin–orbit coupling on its heavy atoms can change the masses markedly.", "Coordinates of k are in the reciprocal axes of the conventional cell.", "The remaining notes are on the crystal's structure and ground state.", "Without spin–orbit coupling, the gap in r²SCAN+rVV10 of a compound of Pb, Bi or Po can be far wider than the real one, as it is in PbTe and Bi₂Te₃.", "With spin–orbit coupling a gap in r²SCAN+rVV10 is usually too narrow, so it needn't be nearer the real one than the gap without."], "caution": "Some of these results are doubtful; see the notes after them.", "values": {"electron_mass_mₑ": 0.32, "electron_masses_by_direction_mₑ": {"along b": 0.27, "at 8° from the normal to the ab plane": 0.29, "at 8° from a": 0.46}, "electron_density_of_states_mass_mₑ": 0.83, "effective_density_of_conduction_states_at_300_K_per_cm3": 1.9e+19, "conduction_bottom_at": "zone-boundary point k = (0.5, 0, 0)", "distance_to_the_next_conduction_band_eV": 0.38, "hole_mass_mₑ": 0.32, "hole_masses_by_direction_mₑ": {"at 14° from [10−1]": 0.15, "at 15° from [101]": 0.62, "along b": 0.79}, "hole_density_of_states_mass_mₑ": 0.4, "effective_density_of_valence_states_at_300_K_per_cm3": 6.4e+18, "valence_top_at": "zone-boundary point k = (0, 0.5, 0)", "distance_to_the_next_valence_band_eV": 0.45}, "structure": {"cell": {"a": 7.476, "b": 4.348, "c": 7.565, "beta": 109.72}, "sites": [["Li", "1a", 0, 0, 0], ["Li", "1f", 0, 0.5, 0.5], ["Y", "1e", 0.5, 0.5, 0], ["Bi", "1g", 0.5, 0, 0.5], ["Te", "2m", 0.2439, 0, 0.7505], ["Te", "2n", 0.2393, 0.5, 0.2428]], "relaxed_in": "r²SCAN+rVV10", "starting_structure": "a calculated one from the Alexandria database"}, "ground_state": {"method": "r²SCAN+rVV10", "program": "dft", "energy_above_hull_meV_per_atom": 10, "magnetic_order": "none"}, "notes_on_the_results": {"notes": ["With spin–orbit coupling the conduction bottom is at Γ, so the electrons' masses may differ from these."]}, "run_times": {"this_property": ["r²SCAN+rVV10 single point with band energies, 5 runs (8 atoms, 48 k-points): from 7 s (bands at 267 k-points) to 17 s (bands at 262 k-points) on 16 vCPUs (Intel Xeon), summing to 58 s.", "r²SCAN+rVV10 single point with band energies (8 atoms, 48 k-points, bands at 26 k-points): 13 s on 4 vCPUs (Intel Xeon).", "BoltzTraP2, band interpolation and Boltzmann transport (8 atoms, 6 bands, 591 irreducible k-points): 24 s on 4 vCPUs (AMD EPYC).", "Together these used 18 vCPU-minutes."]}}